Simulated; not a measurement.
{"formula": "C4H4CaO6", "space_group": "C2/c", "property": "point defect", "of": {"defect": "Cl on O's site", "site": ["O", "8f", 0.1048, 0.4605, 0.7988]}, "method": {"name": "DD-RSH-CAM supercell at one k-point, with the atoms held where r²SCAN+rVV10 left them after a search in PBEsol, and corrected for its size", "program": "VASP 6.6.1, with our DFT code for the band gap and the permittivities, and pydefect 0.10.1 for the correction", "known_error": "Seventeen donors' levels were 0.19 eV from measured ones on average, but the six deeper than 0.1 eV were 0.4 off and the worst 1.7."}, "notes": ["Only the nearest neighbours are listed, so longer bonds may be left out.", "In our tests on nine oxides of Zn, Cd or main-group metals, DD-RSH-CAM's gap was always wider than the measured one, by 0.7 eV on average. So this gap may be too wide, and levels may lie nearer one edge or both than is given.", "The remaining notes are on the crystal's structure and ground state.", "The gap in r²SCAN+rVV10 is typically 20 to 30% too narrow, by our tests."], "caution": "Some of these results are doubtful; see the notes after them.", "structure": {"cell": {"a": 17.462, "b": 7.839, "c": 9.404, "beta": 121.6}, "sites": [["Ca", "8f", 0.1249, 0.2308, 0.2989], ["H", "8f", 0.0745, 0.4044, 0.8511], ["H", "8f", 0.1313, 0.1044, 0.9347], ["H", "8f", 0.1549, 0.4186, 0.6509], ["H", "8f", 0.2298, 0.2237, 0.8866], ["C", "8f", 0.0262, 0.305, 0.5317], ["C", "8f", 0.1146, 0.351, 0.6906], ["C", "8f", 0.1656, 0.1863, 0.7763], ["C", "8f", 0.1886, 0.088, 0.6638], ["O", "8f", 0.0329, 0.2305, 0.419], ["O", "8f", 0.0482, 0.3393, 0.9859], ["O", "8f", 0.1048, 0.4605, 0.7988], ["O", "8f", 0.1152, 0.0805, 0.8193], ["O", "8f", 0.1695, 0.0676, 0.1419], ["O", "8f", 0.2261, 0.1683, 0.5999]], "relaxed_in": "r²SCAN+rVV10", "starting_structure": "a measured one from the Crystallography Open Database"}, "values": {"host_band_gap_eV": 9.11, "stable_charges": null, "transition_levels": [{"charges": "+1/0", "above_valence_band_eV": 5.63, "below_conduction_band_eV": 3.47}]}, "ground_state": {"method": "r²SCAN+rVV10", "program": "our DFT code", "energy_above_hull_meV_per_atom": 133, "magnetic_order": "none"}, "notes_on_the_results": {"notes": ["Charges from +1 to −3 were calculated, in a supercell of 120 atoms whose images lie 9.6 Å apart. There, at one mean-value k-point, away from Γ, VASP relaxed 20 defect structures with PBEsol, and then, with r²SCAN+rVV10, the best at each charge that the defect held. A relaxation stops, often at its first step in the second functional, once it is predicted to gain under 4 meV more in the first or 8 meV in the second, and that gain is counted. One that runs out of steps may have up to 50 meV left. The size correction (after Kumagai and Oba) uses a static permittivity of 4.7 to 5.5 by axis. Of three sites it is on the one that is lowest at a charge of +1, by 0.71 and 0.79 eV in PBEsol. Its other charges were started only there, and on another site its levels may differ. Of the six sites that O has, only three were calculated.", "VASP then ran DD-RSH-CAM on five of the defect's structures and on the perfect cell, with the atoms held. Those are the states that were stable in r²SCAN or might become so, and the hybrid hasn't tested any other charge. The valence-band top is the perfect cell's highest level, moved by r²SCAN's step from its k-point to the true top, and the gap of 9.1 eV is DD-RSH-CAM's by our DFT code. DD-RSH-CAM's share of exact exchange falls from 100% at short range to 37% at long range, which is the inverse of the crystal's electronic permittivity, and is half way between at 0.3 Å.", "The study in r²SCAN has these doubts. The closed shell at a charge of −1 came out unstable beside a stable open one, from whose structure it wasn't started. So a lower form or spin of it may have been missed, and its energy and levels aren't settled. A charge more negative than −1 would be unusual for this defect, and isn't counted. Its last electrons may be trapped on the host's atoms beside it. Whether a charge more negative than −1 is stable isn't known, since that turns on an energy that this method can't give. The hybrid ran only on its structures, so a level beside a charge of −1 and −2 isn't settled here either.", "As the Fermi level rises through the gap, the defect's charge seems to go from +1 to 0, then −2, then −3. (+1/0) lies 5.63 eV above the valence-band top and 3.47 eV below the conduction-band bottom. (0/−2) isn't settled, and came out 6.26 eV above the valence-band top and 2.85 eV below the conduction-band bottom. It takes more than one electron at once (negative U), and there the charge −1 lies 0.26 eV higher. (−2/−3) isn't settled, and came out 6.57 eV above the valence-band top and 2.54 eV below the conduction-band bottom.", "Counting from the valence-band top, the study from r²SCAN+rVV10's energies, in HSE06's gap of 6.3 eV, has (+1/0) at 3.65 eV; (0/−2) at 4.35 eV; (−2/−3) at 4.66 eV. That puts (+1/0) 2.66 eV, (0/−2) 1.95 eV and (−2/−3) 1.65 eV below HSE06's conduction-band bottom. Not all of that study's levels are settled.", "At a charge of +1, it has 1 C at 1.77 Å and 1 H at 1.91 Å, where O had 1 H at 1.00 Å and 1 C at 1.41 Å, and lies 0.3 Å off the site, and one H atom has moved 0.9 Å away from the defect's site. At a charge of 0, with one unpaired electron and 68% of the atoms' spin on one C, it has 1 H at 1.70 Å, where O had 1 H at 1.00 Å, and lies 1.2 Å off the site, and one H atom has moved 0.9 Å away from the defect's site. At a charge of −2, with one unpaired electron and 80% of the atoms' spin on one C and two O, it has 1 H at 1.79 Å, where O had 1 H at 1.00 Å, and lies 1.3 Å off the site, and one H atom has moved 3.0 Å off its site. At a charge of −3, it has 1 H at 1.86 Å, where O had 1 H at 1.00 Å, and lies 1.3 Å off the site, and one H atom has moved 3.1 Å off its site.", "At a charge of −3, DD-RSH-CAM leaves a force of 1.9 eV/Å, net of any in the perfect cell, on an atom, so that state might gain up to some tenths of an eV by relaxing."]}, "run_times": {"this_property": ["Our DFT code, r²SCAN DFPT permittivity and Born charges with their ground state (60 atoms, 24 k-points, further k-points of its own for the field's response): 34 s on 16 vCPUs (Intel Xeon).", "Our DFT code, RPA@r²SCAN dielectric matrix at one q-point with its ground state (60 atoms, 1 k-point, 2,287 empty bands, 100 eV screening cutoff): 2.2 min on 16 vCPUs (Intel Xeon).", "Our DFT code, DD-RSH-CAM single point (60 atoms, 16 k-points): 2.5 min on 16 vCPUs (AMD EPYC).", "Our DFT code, r²SCAN single point, 2 runs (60 atoms): 9 s (24 k-points) and 16 s (72 k-points) on 16 vCPUs (AMD EPYC).", "Our DFT code, r²SCAN single point with band energies, 4 runs (60 atoms): from 12 s (24 k-points, bands at 15 k-points) to 33 s (24 k-points, bands at 64 k-points) on 16 vCPUs, summing to 75 s.", "Our DFT code, HSE06 single point (60 atoms, 16 k-points): 1.9 min on 16 vCPUs (AMD EPYC).", "Our DFT code, r²SCAN DFPT Γ-point phonons, permittivity and Born charges with their ground state (60 atoms, 24 k-points, further k-points of its own for the field's response): 5.1 min on 16 vCPUs (Intel Xeon).", "pydefect, finite-size charge corrections, 31 runs: 2 to 4 s each on 4 vCPUs (AMD EPYC), summing to 84 s.", "Its runs, timed or not, include those on the perfect crystal, and the semilocal search for the defect's structures."]}}